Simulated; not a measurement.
{"formula": "MgTaNi4", "space_group": "F-43m", "property": "relaxed structure and formation energy", "method": {"name": "r²SCAN", "program": "dft", "known_error": "On alloys and other crystals with few anions or none in our tests, it missed measured formation enthalpies by 0.05 eV per atom and volumes by 1.5% on average. Its competing phases and elements may have used any of our builds. Put on one zero, their energies agreed within 0.13 meV per atom in nine of ten, but about one magnetic run in fifty ended in another state."}, "notes": ["A learned potential took the relaxation's first steps, and DFT finished it. No distortion of lower symmetry was looked for, except any that an order of spins or orbitals brings, so the crystal may be unstable against one.", "The values with spin–orbit coupling rest on a further run, with no atom moved. All the others leave it out.", "The hull is built from a list of measured and predicted phases of these elements, in the same method. Most of those were relaxed by a learned potential and then loosely by DFT, which in a few left the potential's cell as it was.", "In our tests the cohesive energies of 22 transition metals missed by 0.4 eV per atom on average, and a compound carries its elements' errors in proportion.", "The states at the Fermi level are averaged over about 0.1 eV.", "The formation energy is relative to hcp Mg, bcc Ta and ferromagnetic fcc Ni.", "Our list of phases has no other structure of this formula, so none was compared."], "values": {"formation_energy_eV_per_atom": -0.199, "energy_above_hull_meV_per_atom": 77, "cohesive_energy_eV_per_atom": 4.91, "band_gap_eV": 0.0, "states_at_fermi_level_per_eV_per_atom": 0.88, "unenhanced_sommerfeld_coefficient_mJ_per_K2_per_mol_of_atoms": 2.08, "density_g_per_cm3": 9.76, "volume_Å3_per_atom": 12.48, "magnetic_order": "none", "formation_energy_with_spin_orbit_eV_per_atom": -0.199, "band_gap_with_spin_orbit_eV": 0.0, "states_at_fermi_level_with_spin_orbit_per_eV_per_atom": 0.88, "dimensions_of_bonding": 3, "is_polar": false, "nearest_neighbours_Å": {"Ni–Ni": 2.36, "Mg–Ni": 2.77, "Ta–Ni": 2.77}, "neighbours": {"Mg": "12 Ni at 2.77 Å and 4 Ta at 2.90 Å", "Ta": "12 Ni at 2.77 Å and 4 Mg at 2.90 Å", "Ni": "6 Ni (3 at 2.36 and 3 at 2.37 Å), 3 Mg at 2.77 Å and 3 Ta at 2.77 Å [icosahedron]"}, "lowest_mixture_of_other_formulas": [{"formula": "TaNi3", "space_group": "I4/mmm", "share_of_atoms": 0.667, "formation_energy_eV_per_atom": -0.341, "structure_is_from": "the Materials Project"}, {"formula": "Mg2Ni", "space_group": "P6_222", "share_of_atoms": 0.167, "formation_energy_eV_per_atom": -0.123, "structure_is_from": "the Materials Project"}, {"formula": "MgNi2", "space_group": "P6_3/mmc", "share_of_atoms": 0.167, "formation_energy_eV_per_atom": -0.167, "structure_is_from": "the Materials Project"}], "energy_above_that_mixture_meV_per_atom": 77}, "structure": {"cell": {"a": 6.691}, "sites": [["Mg", "4a", 0, 0, 0], ["Ta", "4c", 0.25, 0.25, 0.25], ["Ni", "16e", 0.6251, 0.6251, 0.6251]], "relaxed_in": "r²SCAN", "before_relaxation": {"source": "a calculated one from the Alexandria database", "space_group": "F-43m", "cell": {"a": 6.762}, "sites": [["Mg", "4a", 0, 0, 0], ["Ta", "4c", 0.25, 0.25, 0.25], ["Ni", "16e", 0.6251, 0.6251, 0.6251]]}}, "notes_on_the_results": {"notes": ["No lower state came from starting with parallel or opposed spins. The first, coarse run had moments, which died in the relaxation."]}, "run_times": {"relaxation_and_ground_state": ["The learned potential PET-OMat, first guess at the structure, which DFT may not use (6 atoms): 6 s on 4 vCPUs (Intel Xeon).", "r²SCAN single point, 18 runs: from 3 s (6 atoms, 5×5×5 k-mesh, spin-polarised) to 36 s (12 atoms, 216 k-points, spin-polarised, light settings) on 4 vCPUs, summing to 4.6 min.", "r²SCAN relaxation, 2 runs (6 atoms, 8×8×8 k-mesh, spin-polarised): 12 s (5 steps) and 23 s (4 steps) on 4 vCPUs.", "r²SCAN single point with band energies (6 atoms, 9×9×9 k-mesh, bands at 108 k-points): 24 s on 4 vCPUs (Intel Xeon).", "r²SCAN single point with density of states (6 atoms, 6×6×6 k-mesh, 12×12×12 k-mesh for the density of states): 13 s on 4 vCPUs (Intel Xeon).", "r²SCAN+SOC single point with density of states (6 atoms, 6×6×6 k-mesh, 12×12×12 k-mesh for the density of states): 6 s on 16 vCPUs (AMD EPYC).", "Together these used 25 vCPU-minutes."]}}